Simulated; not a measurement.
{"formula": "HfTiB4", "space_group": "P6/mmm", "property": "electron–phonon coupling and superconductivity", "method": {"name": "Harmonic phonons and their coupling to the electrons by linear response in r²SCAN, without spin–orbit coupling, and then the isotropic Eliashberg equations, with an assumed μ* of 0.13, the conventional value (arXiv:cond-mat/9604124), which we take at the phonons' root mean square energy", "program": "dft", "known_error": "In our tests on 39 superconductors it gave 0.3 to 5.5 times the measured transition temperature, and typically 1.3 times, on 20 its λ was typically 1.5 times the value inferred from experiment, and a few metals that hardly superconduct, or don't, got transitions of up to 12 K."}, "notes": ["The mesh of phonons stands for a supercell 12 Å wide. The electrons' smearing of 0.4 eV, with which the phonons were calculated, can hide a weak charge-density wave. For the sums over the Fermi surface, the phonons and their coupling were interpolated onto a much denser mesh.", "A transition temperature of zero means that none was found down to 0.1 K."], "values": {"electron_phonon_coupling_lambda": 0.12, "lambda_by_the_element_that_moves": {"Hf": 0.03, "Ti": 0.04, "B": 0.06}, "three_lowest_branches_share_of_lambda_percent": 23, "most_strongly_coupled_share_of_the_zone_that_gives_half_of_lambda_percent": 37, "superconducting_temperature_K": 0.0, "superconducting_temperature_at_other_mu_star_K": {"0.10": 0, "0.16": 0}, "superconducting_temperature_anisotropic_K": 0.0, "sommerfeld_coefficient_with_phonon_enhancement_mJ_per_K2_per_mol_of_formula_units": 1.7, "states_of_both_spins_at_fermi_level_per_eV_per_atom": 0.11, "plasma_energy_eV": 4.2, "root_mean_square_fermi_speed_1e6_m_per_s": 0.74, "coupling_weighted_logarithmic_mean_phonon_energy_meV": 46, "coupling_weighted_root_mean_square_phonon_energy_meV": 60, "lambda_times_mean_square_phonon_energy_meV2": 440, "phonon_energy_below_which_half_of_lambda_lies_meV": 40, "highest_phonon_energy_meV": 110}, "structure": {"cell": {"a": 3.084, "c": 6.704}, "sites": [["Hf", "1a", 0, 0, 0], ["Ti", "1b", 0, 0, 0.5], ["B", "4h", "1/3", "2/3", 0.2625]], "relaxed_in": "r²SCAN", "starting_structure": "a calculated one from the Materials Project"}, "ground_state": {"method": "r²SCAN", "program": "dft", "energy_above_hull_meV_per_atom": 12, "magnetic_order": "none"}, "notes_on_the_results": {"notes": ["With an eighth of the points on the mesh for the Fermi surface, λ comes out within 1%. The full mesh's density of states is within 3% of the converged one. The phonons' own mesh wasn't refined."]}, "run_times": {"this_property": ["r²SCAN single point, 2 runs (6 atoms): 3 s (256 k-points) and 7 s (2,048 k-points) on 4 vCPUs.", "r²SCAN relaxation (6 atoms, 864 k-points, 4 steps): 8 s on 4 vCPUs (Intel Xeon Platinum 8375C).", "r²SCAN DFPT electron–phonon coupling with its ground state, Boltzmann resistivity and Eliashberg equations (6 atoms, 864 k-points, 32-point q-mesh, 10,976-point fine k- and q-mesh): 7.2 min on 16 vCPUs (Intel Xeon).", "Together these used 1.9 vCPU-hours."]}}